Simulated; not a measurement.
{"formula": "LuNiC2", "space_group": "Amm2", "property": "the elastic constants, and the bulk, shear and Young's moduli, in a hybrid", "method": {"name": "small strains in a hybrid, starting from the crystal as relaxed in r²SCANh", "program": "dft", "run_in": "r²SCANh", "as_run": ["The DFT code strained the relaxed crystal in r²SCANh. Its stresses are corrected for a coarse k-mesh by runs of r²SCAN. r²SCAN has next to no gap there, so a second coarse mesh checks that correction. With unscreened exchange a metal's shear constants may be further off."], "by_quantity": ["bulk modulus: r²SCANh, Hill's mean"], "in_general": "The crystal is strained slightly along each independent direction, in the hybrid that relaxed it and its own magnetic order. Each cell's atoms are relaxed on a coarse k-mesh, and r²SCAN's change of stress on a fine one corrects for that, except in a magnetic or correlated insulator, or where a strain nearly closes r²SCAN's gap. The moduli are Hill's means at 0 K. The DFT code relaxes the crystal and each strained cell's atoms, and gives the stresses. Our own scripts combine them and fit the constants.", "caveats": ["Those differ slightly, which adds to the error of any difference between the runs, and can by itself fail a check."]}, "caution": "Some of these results are doubtful; see the notes after them.", "values": {"bulk_modulus_in_GPa": 180, "shear_modulus_in_GPa": 114, "Young's_modulus_in_GPa": 282}, "structure": {"cell": {"a": 3.467, "b": 4.443, "c": 5.921}, "sites": [["Lu", "2a", 0, 0, 0], ["Ni", "2b", 0.5, 0, 0.3921], ["C", "4e", 0.5, 0.1538, 0.7]], "relaxed_in": "r²SCANh", "starting_structure": "a calculated one from the Materials Project"}, "notes_on_the_results": {"notes": ["The DFT code strained the relaxed crystal in r²SCANh. Its stresses are corrected for a coarse k-mesh by runs of r²SCAN. r²SCAN has next to no gap there, so a second coarse mesh checks that correction. With unscreened exchange a metal's shear constants may be further off.", "Elastic constants in GPa (atoms relaxed under strains of about 2%, x along a and y in the plane of a and b): C₁₁ = 244, C₁₂ = 66.7, C₁₃ = 72.4, C₂₂ = 439, C₂₃ = 190, C₃₃ = 386, C₄₄ = 156, C₅₅ = 94.5, C₆₆ = 91.2.", "A polycrystal, by Hill's mean: bulk modulus 180 GPa, shear modulus 114 GPa, Young's modulus 282 GPa, Poisson's ratio 0.24.", "With 756 k-points on the coarse mesh in place of 729, the bulk and shear moduli are 180 and 114 GPa, and single strains' stiffnesses move by up to 1%.", "Held at r²SCANh's lattice and not its own, and with its atoms relaxed, r²SCAN gives a bulk modulus of 180 GPa and a shear modulus of 110 GPa."], "on_the_method": {"caveats": ["With 756 k-points on the coarse mesh in place of 729, the bulk and shear moduli are 180 and 114 GPa, and single strains' stiffnesses move by up to 1%."]}}, "run_times": {"this_calculation": ["r²SCAN relaxation in a fixed cell for the elastic constants, 7 runs (4 atoms, 8,400 k-points): from 91 s (5 steps) to 6.4 min (6 steps) on 16 vCPUs, summing to 22 min.", "r²SCANh relaxation in a fixed cell for the elastic constants, 6 runs (4 atoms, 9×9×9 k-mesh): from 5.3 min to 11 min (both of those: 6 steps) on 16 vCPUs, summing to 44 min.", "r²SCAN single point for the elastic constants, 12 runs (4 atoms): from 14 s (9×9×9 k-mesh) to 17 s (756 k-points) on 4 vCPUs (Intel Xeon), summing to 3.1 min.", "r²SCAN single point for the elastic constants, 6 runs (4 atoms, 8,400 k-points): 28 to 58 s each on 16 vCPUs, summing to 4.3 min.", "r²SCANh single point for the elastic constants, 6 runs (4 atoms, 756 k-points): 97 s to 2.5 min each on 16 vCPUs, summing to 11 min.", "Together these used 22 vCPU-hours."]}}